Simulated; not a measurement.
{"step": "Mo(NH3)Cl4* → Mo(NH3)Cl3* + Cl*", "face": "β-Mo₂N(001)", "about": "Part of a network of reactions for the thermal atomic layer deposition of Mo2N on itself. The slab was cut from the crystal at rev-vdW-DF2's lattice (a = 4.244, c = 7.987 Å), and is 10.3 Å thick, with its lowest 67% of atoms held and Mo and N outermost. In rev-vdW-DF2 it had the lowest surface energy of 12 endings with the film's own formula, of 8 low-index faces that aren't polar, each in its smallest cell. In rev-vdW-DF2's tests of this slab with Cl, CO and an adatom, a finer k-mesh than the energies' moved an energy of adsorption by up to 0.03 eV (1.3%), a wider cell (where the site was the same) by 0.01 eV (0.4%), and more held layers by 0.01 eV (0.6%), where the percentages are of those energies' mean size. In rev-vdW-DF2 3.5% of the bulk crystal's phonon modes are imaginary, down to 125i cm⁻¹, so it may distort, though this slab didn't. By that functional's static energies this ending would take up more N wherever the film is stable, so a lone fragment here binds to a face that would probably be partly covered. Vibrations are taken on a rigid slab, so by the reduced mass the stretch of a bond to one of its N, other than H's, can be a quarter or more too low. The film is taken to be this form of the crystal, though it may grow in another, or be amorphous.", "method": "Plane-wave PAW DFT in our DFT code. rev-vdW-DF2 made the structures and vibrations, from starts that learned potentials proposed, and r²SCAN+rVV10, optB88-vdW and RPBE are single points on those structures. optB88-vdW is close kin to rev-vdW-DF2, so their agreement shows little, and RPBE has no dispersion, so it binds large fragments too weakly. A star marks what is adsorbed. Each fragment is alone in its cell on a clean face, where a film that grows is crowded and rough. Energies are electronic, with no zero-point energy unless they say so. The slab is Mo72N36, with its lowest 72 atoms held, in a cell of 1.08 nm² by 27.5 Å, with a dipole correction. Its k-mesh is 2×2 shifted for structures and 3×3 shifted for energies, which are extrapolated from a Gaussian smearing of 0.2 eV. Each energy had a search for lower electronic states. rev-vdW-DF2's also tested for a magnet, and the other methods have spin only where it found one. Wavenumbers are with the slab held still, so by the reduced mass the stretch of a bond to one of its atoms is too low, by up to about half where that atom is much the lighter. Reactants and products are each at their lowest found, and apart, from runs that aren't among those timed here. Atoms count as bonded within 1.22 times the sum of their covalent radii plus 0.1 Å, and hollows of different stacking aren't told apart.", "search": "The learned potential PET-MAD began 18 scans and 40 guesses with the bonds half made, and refined the lowest, which it also tried at 24 other places. Another learned potential climbed from 32 copies of the lowest tops. DFT tried 3 of the lowest paths, and a lower one may exist. Moves between sites and conformers are taken to be faster than the step. One calculator jumped between all these structures, which is the likely cause of any warning on its trajectory's energy.", "known_errors": ["Against 15 barriers of small molecules on Ru, Rh, Ir and NiAl, derived from measurements (three are those of functionals that match molecular beams, one of them RPBE), the mean absolute error was 0.41 eV (46% of the mean size) in rev-vdW-DF2, 0.50 (55%) in r²SCAN+rVV10, 0.35 (39%) in optB88-vdW and 0.16 (18%) in RPBE. On average rev-vdW-DF2 put the 7 from the gas 0.56 eV (77%) too low, the 5 splittings on the surface 0.29 eV (31%) too low and the 3 recombinations 0.28 eV (22%) too high. In rev-vdW-DF2, 29 differences between them of over 0.2 eV (0.87 on average) were 58% off, and 86% had the right sign. So rev-vdW-DF2 missed our pass mark (0.2 eV and 25%, with differences under 50% off and 85% right in sign). RPBE met it. Trends between faces are barely tested. No measured case had a halogen, a precursor or a large ligand, or was on Mo or a silicide.", "In all 26 whole reactions that were checked against tabulated enthalpies (of metal halides, carbonyls and RuO₄), all four methods put the way from the gaseous precursor to the film too far uphill, by a mean 1.6 to 1.9 eV a molecule (47% to 57% of the mean size). Their spread doesn't show this error, and how it's shared among the steps is unknown.", "A random 162 steps were searched again on PET-MAD alone, about three times as hard and from another seed. In rev-vdW-DF2 its top was over 0.1 eV lower (about 14% of a typical barrier) in 24, and that much higher in 11. Only 10 of the lower ones were converged saddles that lead to the products, and those were at most 0.5 eV lower.", "As a test of the program alone, VASP made r²SCAN+rVV10 single points on the same structures for 1099 steps of smaller fragments without spin. Its barriers differed from our DFT code's by a mean 0.004 eV (0.6% of their mean size), and by at most 0.03."], "outcome": "The top is a saddle that was converged on DFT's forces, with a negative curvature along its mode. DFT relaxations from its two sides gave the structures before and after it. Those could stop at 0.05 eV/Å, so either may be a shelf and no true minimum.", "top_above_the_reactants_eV": {"rev-vdW-DF2": 0.43, "r²SCAN+rVV10": 0.64, "optB88-vdW": 0.39, "RPBE": 0.5, "range": "0.25 eV, 51% of their mean size (0.25 eV without RPBE)"}, "reaction_energy_eV": {"rev-vdW-DF2": -0.08, "r²SCAN+rVV10": 0.11, "optB88-vdW": -0.12, "RPBE": -0.06, "range": "0.23 eV, of values near zero (0.23 eV without RPBE)", "signs": "differ"}, "rates": {"about": "By transition-state theory, at kT/h over the highest in free energy of the top and the two sides, with no tunnelling, diffusion or count of equivalent paths. Where two fragments meet, a constant is per site, and is to be multiplied by both coverages. The adsorbate's atoms vibrate harmonically on a rigid slab, with imaginary modes and those under 50 cm⁻¹ raised to that, which understates the entropy of what is loosely bound.", "°C": [200, 300, 400], "forward": {"rev-vdW-DF2_zero_point_change_to_the_top_eV": -0.02, "rev-vdW-DF2_prefactor_over_the_top_at_300_°C_per_s": "4.9e+12", "log10_rate_constant_per_s": {"rev-vdW-DF2": [8.3, 9.1, 9.7], "r²SCAN+rVV10": [6.1, 7.3, 8.1], "optB88-vdW": [8.7, 9.4, 10.0], "RPBE": [7.5, 8.5, 9.1], "range": [2.6, 2.1, 1.9], "range_without_RPBE": [2.6, 2.1, 1.9]}}, "backward": {"rev-vdW-DF2_zero_point_change_to_the_top_eV": 0.0, "rev-vdW-DF2_prefactor_over_the_top_at_300_°C_per_s": "1.4e+12", "log10_rate_constant_per_s": {"rev-vdW-DF2": [6.7, 7.7, 8.3], "r²SCAN+rVV10": [6.6, 7.5, 8.2], "optB88-vdW": [6.7, 7.7, 8.3], "RPBE": [6.1, 7.2, 7.9], "range": [0.6, 0.5, 0.4], "range_without_RPBE": [0.1, 0.2, 0.1]}}}, "in_rev-vdW-DF2": {"apart": {"Mo(NH3)Cl4*": "Mo to 4 Mo; Cl to 1 Mo (×4)", "Mo(NH3)Cl3*": "Mo to 4 Mo; Cl to 1 Mo (×3)", "Cl*": "Cl to 2 Mo"}, "along_the_path": {"before": {"eV_against_the_top_on_the_structures_mesh": -0.43, "parting_Mo1–Cl3_Å": 2.44, "bonded": "Mo to 4 Mo; Cl to 1 Mo (×4)"}, "top": {"eV_against_the_top_on_the_structures_mesh": 0.0, "parting_Mo1–Cl3_Å": 2.93, "bonded": "Mo to 4 Mo; Cl to 1 Mo (×3); Cl to 2 Mo"}, "after": {"eV_against_the_top_on_the_structures_mesh": -0.45, "parting_Mo1–Cl3_Å": 3.72, "bonded": "Mo to 4 Mo; Cl to 1 Mo (×3); Cl to 2 Mo"}}, "at_the_top": {"bonds_to_the_slab_Å": {"Mo1–Mo(s)": [2.52, 2.84, 2.93, 3.17], "Cl2–Mo(s)": [2.46], "Cl3–Mo(s)": [2.54, 2.77], "Cl4–Mo(s)": [2.48], "Cl5–Mo(s)": [2.47]}, "own_bonds_Å": {"Mo1–Cl2": 2.45, "Mo1–Cl3": 2.93, "Mo1–Cl4": 2.53, "Mo1–Cl5": 2.47, "Mo1–N6": 2.27, "N6–H7": 1.02, "N6–H8": 1.02, "N6–H9": 1.02}, "bader_charge_e": -1.27, "bader_charges_e": {"Mo1": 0.98, "Cl2": -0.58, "Cl3": -0.63, "Cl4": -0.59, "Cl5": -0.59, "N6": -1.03, "H7": 0.39, "H8": 0.39, "H9": 0.39}, "work_function_eV": {"clean": 4.15, "with_it": 3.46}, "d_band_centre_of_the_bonded_atoms_when_clean_eV": -0.31, "largest_move_of_a_slab_atom_Å": 0.29, "wavenumbers_cm-1": "108i 70 74 87 91 114 126 149 154 164 179 194 214 222 228 236 260 289 362 596 621 1168 1588 1595 3344 3453 3462", "structure_Å": "Mo1 0.00 0.00 1.74; Cl2 1.82 -1.58 2.17; Cl3 -1.66 -2.40 1.93; Cl4 1.67 1.82 2.26; Cl5 -1.63 1.79 2.23; N6 -0.31 -0.33 3.97; H7 -0.03 -1.28 4.24; H8 -1.30 -0.20 4.22; H9 0.25 0.34 4.51; Mo(s) 1.69 1.83 -0.22; Mo(s) -1.21 -1.07 -0.19; Mo(s) 1.75 -1.05 -0.23; Mo(s) -1.25 1.80 -0.21; Mo(s) -1.33 -4.08 -0.25"}}, "doubts": ["Some of these results are doubtful; see the notes after them."], "notes_on_the_results": {"doubts": ["Mo(NH3)Cl4* has a moment in r²SCAN+rVV10 that differs from rev-vdW-DF2's by over 2 μB, so that energy may include the slab's own magnetism."]}, "run_times": ["a search for a fragment's poses with the learned potential PET-MAD (117 atoms): 1,794 s on 16 vCPUs (Intel Xeon).", "a search for a step's saddles with the learned potential PET-MAD (117 atoms): 1,067 s on 16 vCPUs (Intel Xeon).", "rev-vdW-DF2 search for a saddle and its ends in our DFT code, with the learned potential PET-MAD choosing the steps, 2 runs (117 atoms): 758 to 5,332 s each on 16 vCPUs (AMD EPYC, Intel Xeon).", "rev-vdW-DF2 relaxation of a slab in our DFT code (108 atoms): 56 s on 16 vCPUs (AMD EPYC).", "rev-vdW-DF2 single point on a slab in our DFT code, with a search for lower electronic states, 2 runs (108 atoms): 31 to 1,487 s each on 16 vCPUs (AMD EPYC, Intel Xeon).", "r²SCAN+rVV10 single point on a slab in our DFT code, with a search for lower electronic states, 2 runs (108 to 117 atoms): 227 to 375 s each on 16 vCPUs (AMD EPYC, Intel Xeon).", "optB88-vdW single point on a slab in our DFT code, with a search for lower electronic states, 2 runs (108 to 117 atoms): 95 to 178 s each on 16 vCPUs (Intel Xeon).", "RPBE single point on a slab in our DFT code, with a search for lower electronic states, 2 runs (108 to 117 atoms): 60 to 122 s each on 16 vCPUs (AMD EPYC, Intel Xeon).", "searches for saddles and their ends with a learned potential, and not DFT (117 atoms): 25 s on one shared H100.", "rev-vdW-DF2 single point on a slab in our DFT code, with a search for lower electronic states (117 atoms): 912 s on 32 vCPUs (Intel Xeon).", "rev-vdW-DF2 force constants of an adsorbate by finite differences in our DFT code, 2 runs (117 atoms): 2,341 to 4,509 s each on 16 vCPUs (Intel Xeon)."]}